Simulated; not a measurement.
{"formula": "Rb2ErInI6", "space_group": "R-3", "property": "relaxed structure and formation energy", "method": {"name": "r²SCAN+rVV10", "program": "our DFT code"}, "notes": ["A learned potential took the relaxation's first steps, and DFT finished it. No distortion of lower symmetry was looked for, except any that an order of spins or orbitals brings, so the crystal may be unstable against one.", "The values with spin–orbit coupling rest on a further run, with no atom moved. All the others leave it out. In our tests on six compounds, our DFT code and VASP differed by 0.01 eV per atom on average in the coupling's effect on the formation energy.", "The hull is built from a list of measured and predicted phases of these elements, in the same method. Most of those were relaxed by a learned potential and then loosely by DFT, which in a few left the potential's cell as it was.", "Our list of phases has no other structure of this formula, so none was compared.", "Er is calculated as trivalent, with its 4f electrons held in the core, so their moment and levels are left out. Its PAW file is pslibrary's, regenerated with an added f projector that was set by agreement with VASP.", "Holding 4f in the core leaves false steps in formation energy from one lanthanide to the next. The energy above the hull mostly cancels these steps. A frozen 4f shell overstates the lanthanides' contraction. In our r²SCAN tests against measured cells, insulators' volumes were typically 2% too large with Pr or Nd and 1 to 2% too small with Dy to Tm, against 0.5% too large with Y, La or Lu.", "The gap in r²SCAN+rVV10 is usually too narrow, but the 4f levels that are left out, above all Pr's and Tb's, can really lie inside a wide gap, and make the real one narrower still.", "With spin–orbit coupling a gap in r²SCAN+rVV10 is usually too narrow, so it needn't be nearer the real one than the gap without.", "Its values with spin–orbit coupling are our DFT code's without it, plus the changes that VASP finds in r²SCAN, since our DFT code can't add it with our PAW files that hold 4f electrons in the core."], "caution": "Some of these results are doubtful; see the notes after them.", "structure": {"cell": {"a": 8.944, "c": 19.694}, "sites": [["Rb", "6c", 0, 0, 0.2419], ["Er", "3a", 0, 0, 0], ["In", "3b", 0, 0, 0.5], ["I", "18f", 0.0352, 0.4232, 0.753]], "relaxed_in": "r²SCAN+rVV10", "before_relaxation": {"source": "a calculated one from the Alexandria database", "space_group": "R3", "cell": {"a": 8.84, "c": 22.046}, "sites": [["Rb", "3a", 0, 0, 0], ["Rb", "3a", 0, 0, 0.4909], ["Er", "3a", 0, 0, 0.7072], ["In", "3a", 0, 0, 0.2125], ["I", "9b", 0.0234, 0.4209, 0.4504], ["I", "9b", 0.0877, 0.7205, 0.2919]]}}, "values": {"formation_energy_eV_per_atom": -1.408, "energy_above_hull_meV_per_atom": 34, "band_gap_eV": 2.76, "gap_is_direct": false, "least_direct_gap_eV": 2.78, "density_g_per_cm3": 4.43, "volume_Å3_per_atom": 45.48, "magnetic_order_without_4f_moments": "none", "formation_energy_with_spin_orbit_eV_per_atom": -1.388, "band_gap_with_spin_orbit_eV": 2.65, "least_direct_gap_with_spin_orbit_eV": 2.66, "dimensions_of_bonding": 3, "is_polar": false, "nearest_neighbours_Å": {"Er–I": 2.99, "In–I": 3.37, "Rb–I": 3.64}, "neighbours": {"Rb": "6 I (3 at 3.64 and 3 at 3.93 Å) [3 more I at 4.60 Å]", "Er": "6 I at 2.99 Å [ErI₆ octahedron]", "In": "6 I at 3.37 Å [InI₆ octahedron, angles 80 to 100°]", "I": "1 Er at 2.99 Å, 1 In at 3.37 Å and 2 Rb at 3.64 and 3.93 Å"}, "lowest_mixture_of_other_formulas": [{"formula": "Rb2ErI5", "space_group": "Pnma", "share_of_atoms": 0.8, "formation_energy_eV_per_atom": -1.672, "structure_is_by_analogy": true}, {"formula": "InI", "space_group": "Cmcm", "share_of_atoms": 0.2, "formation_energy_eV_per_atom": -0.522, "structure_is_from": "the Materials Project"}], "energy_above_that_mixture_meV_per_atom": 34}, "notes_on_the_results": {"notes": ["The crystal's relaxation moved far from the starting structure.", "The crystal's relaxation began in space group R3 with 10 atoms in the primitive cell, and ended within 0.03 Å of the higher symmetry of space group R-3.", "Through its 6 I, Er shares corners with 6 In. Through its 6 I, In shares corners with 6 Er. That count leaves out Rb.", "The formation energy is relative to bcc Rb, hcp Er (taken without spin, though weak 5d moments would lower that metal by about 20 meV per atom in r²SCAN with 4f frozen), fcc In and solid I₂.", "No moments survive from a start with parallel spins.", "The band gap is indirect, from the zone-boundary point k = (0.5, 0, 0.5) to the zone-boundary point k = (0, 0, 1.5). The least direct gap lies at the zone-boundary point k = (0.5, 0, 0.5). Here k is in the reciprocal axes of the conventional cell.", "In VASP's r²SCAN, the gap with spin–orbit coupling is 2.70 eV, against 2.81 eV without it. Its band edges weren't searched for again with spin–orbit coupling, so its gap with that may be too wide."], "on_the_method": {"known_error": "On compounds with a large volume per atom in our tests, it missed measured formation enthalpies by 0.06 eV per atom and volumes by 1.7% on average. Its competing phases and elements may have used any of our builds. Put on one zero, their energies agreed within 0.13 meV per atom in nine of ten, but about one magnetic run in fifty ended in another state."}}, "run_times": {"relaxation_and_ground_state": ["The learned potential PET-OMat, first guess at the structure, which DFT may not use (10 atoms): 8 s on 4 vCPUs (Intel Xeon).", "Our DFT code, r²SCAN+rVV10 single point (10 atoms, 3×3×3 k-mesh, spin-polarised): 33 s on 4 vCPUs (Intel Xeon).", "Our DFT code, r²SCAN+rVV10 relaxation, 3 runs (10 atoms): from 10 s (3×3×3 k-mesh, 3 steps) to 20 s (3×3×3 k-mesh, 10 steps) on 16 vCPUs (Intel Xeon), summing to 44 s.", "Our DFT code, r²SCAN+rVV10 single point with band energies, 2 runs (10 atoms, 3×3×3 k-mesh): 14 s (bands at 43 k-points) and 15 s (bands at 36 k-points) on 16 vCPUs (Intel Xeon)."]}}